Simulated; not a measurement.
{"formula": "CaIrO3", "space_group": "P6_322", "property": "surface energy and work function", "of": {"face": "(1 1 -2 0)", "termination": "O, with 2 O at 0.78 Å beneath it as cut"}, "method": {"name": "r²SCAN on a slab", "program": "dft", "known_error": "In our r²SCAN tests on four faces of Fe and Ni, work functions were 0.25 to 1.0 eV too low, and Fe's mean surface energy matched measurement; other magnets' are untested."}, "notes": ["The slab was started in the crystal's magnetic order, and no other was tried at the face.", "The surface stress is rough: in our test on one face of a metal, it went from 0.8 to 1.9 N/m with the mesh and the thickness.", "The cut isn't flat, but goes round some atoms.", "The cut breaks 16.2 Ca–O (2.37 Å) bonds per nm², for the two new faces together.", "The slab is bare and stoichiometric. A learned potential (PET-OMat) chose its cut and starting positions, from which r²SCAN relaxed it. A reconstruction may have been missed, and no other thickness was tried.", "The values leave out spin–orbit coupling.", "The remaining notes are on the crystal's structure and ground state.", "Without a U, r²SCAN can turn an insulating oxide or halide with moments into a metal.", "r²SCAN can give a metal moments that are too large, or that the real one lacks, and can choose the wrong order."], "caution": "The crystal's structure or ground state is in some doubt; see the notes after the results.", "values": {"surface_energy_J_per_m2": 1.06, "work_function_eV": 4.54, "tensile_surface_stress_averaged_over_directions_N_per_m": -0.8, "outer_atoms_move_out_from_slab_middle_A": {"O": -0.15}}, "structure": {"cell": {"a": 5.49, "c": 5.179}, "sites": [["Ca", "2c", "1/3", "2/3", 0.25], ["Ir", "2b", 0, 0, 0.25], ["O", "6g", 0.7167, 0, 0]], "relaxed_in": "r²SCAN", "starting_structure": "a calculated one from the Alexandria database", "slab": {"atoms": 40, "thickness_A": 11.0, "surface_cell": {"a": 5.18, "b": 9.51, "gamma": 90.0}}}, "ground_state": {"method": "r²SCAN", "program": "dft", "energy_above_hull_meV_per_atom": 84, "magnetic_order": "ferromagnetic", "kind_of_order_is_decided_in_this_method": false}, "notes_on_the_results": {"notes": ["The remaining notes are on the crystal's structure and ground state.", "The crystal lies 84 meV per atom above another structure of this formula, a measured one (COD 9010357) in space group Cmcm.", "The magnetic order is undecided, since the lowest states are too close to rank with confidence.", "The Ir ions lie on a symmetry axis and, by a rough count from the net moment, may have their d level partly filled, and no run started from a Jahn–Teller distortion that alternates from ion to ion. So r²SCAN could have missed a gap that needs such a distortion, or an order of the orbitals or charges.", "The moments vanish in a run with spin–orbit coupling, so the magnetic order that is given may exist only without it."]}, "run_times": {"this_property": ["The learned potential PET-OMat, first guess at the structure, which DFT may not use (10 atoms): 9 s on 4 vCPUs (AMD EPYC).", "The learned potential PET-OMat, screening and relaxations of candidate slabs, 3 runs (at most 96 atoms): from 1.8 min (1 face) to 4.7 min (12 faces) on 16 vCPUs, summing to 9.9 min.", "r²SCAN relaxation in a fixed cell, 4 runs (spin-polarised, cell with vacuum): from 1.7 min (40 atoms, 28 k-points, 5 steps) to 8.9 min (40 atoms, 28 k-points, 24 steps) on 16 vCPUs (AMD EPYC), summing to 21 min.", "r²SCAN single point, 10 runs: from 45 s (20 atoms, 780 k-points) to 3.0 min (40 atoms, 60 k-points, spin-polarised, cell with vacuum) on 16 vCPUs (AMD EPYC), summing to 15 min.", "r²SCAN single point with band energies (40 atoms, 60 k-points, bands at 18 k-points, spin-polarised, cell with vacuum): 3.8 min on 16 vCPUs (AMD EPYC).", "Together these used 13 vCPU-hours.", "These runs were for 3 cuts of its faces together."]}}